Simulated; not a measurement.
{"formula": "Ti4GeSi7", "space_group": "P-1", "property": "dilute substitutional solute", "of": {"solute": "In"}, "method": {"name": "r²SCAN supercell, relaxed in a fixed cell and corrected for its strain", "program": "dft", "known_error": "In pure non-magnetic metals, plain r²SCAN missed 22 measured heats of solution by 0.13 eV on average and up to 0.5, 32 changes of volume by 0.6 Å³ and up to 3.8, with transition metals' the worst, and 18 bindings with a vacancy by 0.07 eV and up to 0.2, and all three heats at saturation were 0.3 to 0.7 eV too high; no compound was checked."}, "notes": ["One atom of In took the place of one of Si or Ge or Ti in a supercell of 96 atoms that repeats every 11.2 Å, and the atoms were relaxed in the fixed cell. Each of 12 unlike sites was calculated.", "No site between the atoms was calculated. Each relaxation kept its starting symmetry, so a lower form with less would have been missed. Zero-point motion and the entropy of vibrations are left out.", "An element's sites are numbered in the order in which the structure lists them."], "caution": "Some of these results are doubtful; see the notes after them.", "structure": {"cell": {"a": 7.152, "b": 7.91, "c": 7.931, "alpha": 89.77, "beta": 63.2, "gamma": 63.12}, "sites": [["Ti", "2i", 0.0044, 0.2903, 0.4467], ["Ti", "2i", 0.2472, 0.7085, 0.0511], ["Ti", "2i", 0.2579, 0.29, 0.9482], ["Ti", "2i", 0.4922, 0.7085, 0.553], ["Ge", "2i", 0.0746, 0.3806, 0.7202], ["Si", "2i", 0.062, 0.9993, 0.6249], ["Si", "2i", 0.175, 0.6223, 0.7817], ["Si", "2i", 0.1875, -0.0003, 0.8752], ["Si", "2i", 0.3129, 0.9994, 0.1247], ["Si", "2i", 0.3279, 0.3776, 0.2205], ["Si", "2i", 0.4295, 0.6127, 0.2782], ["Si", "2i", 0.4366, 0.0002, 0.3748]], "relaxed_in": "r²SCAN", "starting_structure": "an ordered model of a disordered alloy, made by putting other elements into a structure from the Materials Project or the Crystallography Open Database and relaxing it with the learned potential PET-OMat"}, "values": {"replaces": "Si", "site": ["Si", "2i", 0.4366, 0.0002, 0.3748], "heat_of_solution_from_its_element_eV": 1.07, "chemical_potential_of_the_replaced_atom_for_that_heat_from_its_element_eV": -0.05, "heat_of_solution_at_saturation_eV": 1.07, "change_of_volume_Å3_per_solute_atom": 9.5}, "ground_state": {"method": "r²SCAN", "program": "dft", "energy_above_hull_meV_per_atom": 21, "magnetic_order": "none"}, "notes_on_the_results": {"notes": ["Its heat of solution on Si7 is 1.07 eV, counted from tetragonal In (space group I4/mmm). That is for the growth of the host that favours the solute most, with a chemical potential, counted from the element at 0 K, of −0.05 eV for Si, in equilibrium with elemental Ge and solid TiSi from the Materials Project. It would be 1.09 eV on Si3, 1.09 eV on Ge, 1.11 eV on Si1, 1.14 eV on Si4, 1.27 eV on Si5, 1.27 eV on Si2, 1.31 eV on Si6, 4.07 eV on Ti1, 4.08 eV on Ti3, 4.12 eV on Ti4 and 4.13 eV on Ti2, in the growth that favours each. None of the compounds of In that were calculated would form first in that growth, so the heat at saturation is the same. The higher that is, the less dissolves. The host lies 21 meV per atom above its competing phases, which set the chemical potentials. Its own atoms' are on average that much higher, and one element's may be several times that, which would shift the heats.", "Relaxing moves the nearest atoms: 4 Si by 0.10 Å outwards on average; 4 Ti by 0.10 Å outwards on average. By the cell's stress and the host's bulk modulus, each atom of In would swell the crystal by 9.5 Å³, or 66% of a mean atom's volume. For the fixed cell's strain, 0.02 eV has been taken off its energy there. For so large a misfit, larger cells changed the heats by up to 0.2 eV in our tests. No moment was put on the solute."]}, "run_times": {"this_property": ["Choice of a supercell: 2 s on 16 vCPUs (AMD EPYC).", "r²SCAN single point, 27 runs: from 39 s (24 atoms, 400 k-points) to 6.5 min (96 atoms, 100 k-points) on 16 vCPUs (AMD EPYC), summing to 96 min.", "r²SCAN relaxation in a fixed cell, 24 runs (96 atoms, 12 k-points): from 61 s (4 steps) to 2.0 min (5 steps) on 16 vCPUs (AMD EPYC), summing to 32 min.", "Together these used 34 vCPU-hours.", "Its runs, timed or not, include those on the perfect crystal, but not any shared ones behind its elements' energies and its competing phases."]}}